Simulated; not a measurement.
{"material": "amorphous Ge₃₆Sb₁₈Si₁₅Se₃₁", "nominal_atomic_percent": {"Ge": 36.0, "Sb": 18.0, "Se": 31.0, "Si": 15.0}, "how_its_cells_were_made": "A learned potential (a NEP) cooled 6 melts of about 100 atoms (starting temperature 1200 K) at 0.7 K/ps, under 0.3 GPa, and another, PET-MAD, annealed them. VASP, in r²SCAN+rVV10 without spin, then relaxed each glass's atoms and volume at 0 K. The melts were cooled under a load, which was chosen to bring six trial glasses near their measured densities. So fast a quench leaves more disorder than a real glass has, and the composition may really crystallise or unmix.", "cell": "Number 2 of 6. One cell's values scatter about the glass's.", "atoms_in_the_cell": {"Ge": 36, "Sb": 18, "Se": 31, "Si": 15}, "structure": {"method": "A learned potential's quench, last relaxed in r²SCAN+rVV10 by our DFT code.", "cubic_cell_side_angstrom": 13.951, "positions_angstrom": {"Ge": [[2.92, 2.33, 9.12], [2.44, 13.34, 1.68], [7.08, 7.66, 10.75], [8.36, 2.75, 13.33], [11.88, 4.49, 12.71], [5.27, 7.43, 9.05], [2.55, 10.94, 11.43], [8.42, 2.06, 10.95], [9.0, 8.44, 9.32], [13.93, 4.26, 0.22], [12.49, 8.15, 0.91], [2.77, 7.96, 8.92], [1.4, 9.88, 5.63], [1.88, 10.24, 9.19], [3.82, 1.51, 6.99], [5.08, 7.08, 1.51], [2.33, 13.32, 12.03], [5.33, 4.83, 4.75], [2.69, 9.91, 3.56], [6.31, 8.22, 6.93], [4.7, 7.24, 5.32], [3.93, 7.97, 13.45], [5.9, 9.01, 12.44], [13.3, 6.02, 1.83], [2.43, 4.7, 0.03], [6.63, 4.89, 2.57], [5.45, 2.76, 1.65], [7.16, 9.21, 0.6], [10.45, 6.41, 12.16], [13.85, 1.87, 1.28], [5.7, 10.8, 3.19], [3.8, 2.86, 4.92], [7.51, 11.28, 4.72], [3.42, 10.29, 7.12], [12.49, 2.87, 10.9], [9.98, 8.99, 6.14]], "Sb": [[12.86, 7.1, 8.49], [13.67, 13.58, 8.9], [2.19, 7.38, 6.33], [6.16, 0.98, 10.07], [13.23, 9.98, 8.67], [5.18, 11.09, 11.0], [12.19, 10.08, 11.37], [13.86, 8.05, 12.57], [4.99, 13.39, 12.7], [4.84, 4.87, 8.47], [8.64, 6.88, 7.13], [1.91, 4.47, 7.83], [9.33, 10.9, 8.19], [6.45, 1.04, 7.12], [1.49, 10.76, 1.4], [3.13, 5.48, 2.45], [4.69, 3.28, 10.84], [6.89, 3.88, 6.77]], "Se": [[11.98, 7.95, 5.24], [0.59, 13.62, 13.67], [11.95, 11.67, 5.46], [9.33, 9.69, 13.46], [9.08, 6.72, 1.87], [10.09, 0.65, 7.77], [9.15, 9.68, 3.84], [1.45, 3.04, 4.41], [0.53, 13.36, 3.36], [8.75, 12.43, 10.6], [11.94, 0.43, 11.03], [0.81, 2.67, 11.54], [12.45, 1.39, 5.41], [8.78, 4.16, 9.8], [8.85, 13.22, 4.1], [4.88, 1.28, 3.48], [1.17, 6.15, 9.81], [11.52, 11.76, 1.74], [3.83, 12.04, 3.96], [6.21, 11.47, 0.97], [3.42, 5.99, 12.21], [8.61, 3.61, 3.58], [3.45, 2.49, 0.17], [6.99, 4.71, 13.12], [12.02, 4.79, 3.46], [5.3, 12.03, 7.58], [1.89, 13.85, 6.7], [11.43, 1.37, 1.03], [12.53, 3.53, 8.56], [7.16, 1.26, 0.77], [1.14, 7.06, 3.0]], "Si": [[10.46, 11.66, 3.75], [2.0, 9.41, 13.22], [6.98, 10.61, 6.99], [1.52, 0.87, 10.31], [13.05, 10.09, 2.24], [4.66, 8.58, 3.3], [12.26, 1.43, 7.67], [0.74, 0.96, 4.99], [13.12, 9.86, 4.65], [9.83, 0.35, 10.04], [11.13, 7.89, 10.39], [10.5, 3.32, 0.34], [8.25, 5.67, 11.48], [10.29, 7.76, 0.18], [10.1, 4.66, 2.25]]}}, "density": {"method": "The volume that VASP's r²SCAN+rVV10 gave after the learned potential's quench.", "known_error": "It was about 4% under the measured density in 32 chalcogenide glasses and films.", "g_per_cm3": 4.69}, "thermal_conductivity": {"method": "Calculated by the harmonic theory of Allen and Feldman, in r²SCAN+rVV10 without spin, by our plane-wave PAW DFT code. That relaxed the cell's atoms again at its volume, to 0.003 eV/Å, and found its force constants by perturbation theory, at 300 eV and Γ. They were interpolated to 4×4×4 wavevectors. The long-ranged forces of the Born charges are left out in this cell, and the levels there are smeared by 0.05 eV. A mode's diffusivity sums its couplings to the others by the heat flux, and we gave that sum's delta function a Gaussian's standard deviation of 0.47 meV, which is four spacings of the lower half of the modes. The modes have Bose–Einstein statistics, and the structure is frozen at every temperature. Anharmonicity, the long free paths of sound waves, any electrons' heat and a film's interfaces are left out.", "known_error": "It usually reads low, and it failed its check on changes. For about 35 chalcogenide glasses and films at room temperature, it gave a median of about 0.75 of the measured value, and 0.6 to 1.15 for eight in ten. Most bulk selenides read about 0.7, as did Ge₂Sb₂Te₅, the best-measured film, while one laboratory's films and two Te-rich glasses mostly read high. It followed the changes among bulk Ge–Ga–Se glasses, but among like tellurides it did worse than assuming none. Other temperatures are unchecked, and many such glasses soften or crystallise below 600 K.", "at_300_k_w_per_m_k": 0.185, "along_x_y_and_z_at_300_k_w_per_m_k": [0.214, 0.154, 0.188], "by_temperature_w_per_m_k": {"100 K": 0.166, "150 K": 0.177, "200 K": 0.181, "250 K": 0.184, "300 K": 0.185, "400 K": 0.187, "500 K": 0.187, "600 K": 0.188}, "notes_on_the_results": {"cautions": ["Its response to a field was very uneven, or off by over 10% by the program's estimate, so it was run again without the field."]}}, "run_times": ["r²SCAN+rVV10 relaxation, perturbation theory with a field and Allen–Feldman sums in our DFT code (100 atoms): 809 s on 16 vCPUs (AMD EPYC).", "r²SCAN+rVV10 relaxation, perturbation theory and Allen–Feldman sums in our DFT code (100 atoms): 659 s on 16 vCPUs (AMD EPYC)."]}